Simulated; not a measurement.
{"formula": "Cu3V4Se8", "space_group": "Cm", "property": "relaxed structure and formation energy", "method": {"name": "r²SCAN", "program": "dft", "known_error": "On magnetic metals in our tests, it missed measured formation enthalpies by 0.08 eV per atom and volumes by 2% on average. Its competing phases and elements may have used any of our builds. Put on one zero, their energies agreed within 0.13 meV per atom in nine of ten, but about one magnetic run in fifty ended in another state."}, "notes": ["The hull is built from a list of measured and predicted phases of these elements, in the same method. Most of those were relaxed by a learned potential and then loosely by DFT, which in a few left the potential's cell as it was.", "In our tests the cohesive energies of 22 transition metals missed by 0.4 eV per atom on average, and a compound carries its elements' errors in proportion.", "The states at the Fermi level are averaged over about 0.1 eV.", "A label such as Cu1 counts that element's sites, in the structure's order.", "The formation energy is relative to fcc Cu, bcc V and trigonal Se.", "Our list of phases has no other structure of this formula, so none was compared.", "Without a U, r²SCAN can turn an insulating sulfide or selenide with moments into a metal, as r²SCAN did GaV₄S₈ in our tests, though most such metals had no gap in HSE06 either.", "r²SCAN can give a metal moments that are too large, or that the real one lacks, and can choose the wrong order."], "values": {"formation_energy_eV_per_atom": -0.724, "energy_above_hull_meV_per_atom": 72, "cohesive_energy_eV_per_atom": 4.1, "band_gap_eV": 0.0, "states_at_fermi_level_per_eV_per_atom": 0.2, "unenhanced_sommerfeld_coefficient_mJ_per_K2_per_mol_of_atoms": 0.48, "density_g_per_cm3": 5.79, "volume_Å3_per_atom": 19.63, "magnetic_order": "ferromagnetic", "kind_of_order_is_decided_in_this_method": true, "net_moment_μB_per_formula_unit": 7.08, "dimensions_of_bonding": 3, "is_polar": true, "nearest_neighbours_Å": {"Cu–Se": 2.32, "V–Se": 2.45}, "neighbours": {"Cu1": "4 Se (1 at 2.35 and 3 at 2.45 Å) and 1 V at 2.75 Å [CuSe₄ tetrahedron, angles 95 to 122°]", "Cu2": "4 Se (1 at 2.32, 2 at 2.42 and 1 at 2.43 Å) and 1 V at 2.69 Å [CuSe₄ tetrahedron, angles 99 to 124°]", "V1": "6 Se at 2.47 to 2.64 Å [VSe₆ octahedron, angles 82 to 99°]", "V2": "6 Se at 2.45 to 2.73 Å, 1 Cu at 2.75 Å and 2 V at 3.27 Å [VSe₆ octahedron, uneven bonds, angles 80 to 100°]", "V3": "6 Se at 2.48 to 2.73 Å, 1 Cu at 2.69 Å and 3 V (1 at 3.27, 1 at 3.35 and 1 at 3.43 Å) [VSe₆ octahedron, uneven bonds, angles 80 to 98°]", "Se1": "3 Cu (2 at 2.42 and 1 at 2.45 Å) and 3 V at 2.73 Å", "Se2 and Se6": "1 Cu at 2.32 to 2.35 Å and 3 V at 2.49 to 2.61 Å", "Se3": "3 V (1 at 2.45 and 2 at 2.48 Å)", "Se4 and Se5": "2 Cu at 2.42 to 2.45 Å and 3 V at 2.47 to 2.64 Å"}, "shortest_distances_of_other_pairs_Å": {"Cu–Cu": 3.49}, "lowest_mixture_of_other_formulas": [{"formula": "Cu3VSe4", "space_group": "P-43m", "share_of_atoms": 0.533, "formation_energy_eV_per_atom": -0.576, "structure_is_from": "the Materials Project"}, {"formula": "V3Se4", "space_group": "C2/m", "share_of_atoms": 0.467, "formation_energy_eV_per_atom": -1.047, "structure_is_from": "the Materials Project"}], "energy_above_that_mixture_meV_per_atom": 72}, "structure": {"cell": {"a": 12.599, "b": 7.428, "c": 7.586, "beta": 123.94}, "sites": [["Cu", "2a", 0, 0, 0], ["Cu", "4b", 0.2464, 0.2352, 0.9895], ["V", "2a", 0.3761, 0, 0.58], ["V", "2a", 0.8311, 0, 0.565], ["V", "4b", 0.1085, 0.2745, 0.5653], ["Se", "2a", 0.0919, 0, 0.788], ["Se", "2a", 0.1275, 0, 0.3736], ["Se", "2a", 0.5983, 0, 0.3151], ["Se", "2a", 0.6113, 0, 0.8316], ["Se", "4b", 0.3549, 0.2468, 0.8085], ["Se", "4b", 0.3661, 0.2551, 0.3577]], "relaxed_in": "r²SCAN", "before_relaxation": {"source": "a guess, made by putting other elements into another crystal's structure, and relaxing or resizing it with learned potentials", "space_group": "Cm", "cell": {"a": 12.672, "b": 7.306, "c": 7.691, "beta": 123.46}, "sites": [["Cu", "2a", 0, 0, 0], ["Cu", "4b", 0.2421, 0.2313, 0.9969], ["V", "2a", 0.3603, 0, 0.5852], ["V", "2a", 0.827, 0, 0.5646], ["V", "4b", 0.1087, 0.2775, 0.5712], ["Se", "2a", 0.0853, 0, 0.7833], ["Se", "2a", 0.117, 0, 0.3667], ["Se", "2a", 0.5966, 0, 0.3174], ["Se", "2a", 0.6018, 0, 0.8281], ["Se", "4b", 0.3512, 0.2468, 0.8181], ["Se", "4b", 0.364, 0.2501, 0.3624]]}}, "notes_on_the_results": {"notes": ["DFT reaches this structure both by itself and after a learned potential has taken the relaxation's first steps. No distortion of lower symmetry was looked for, except any that an order of spins or orbitals brings, so the crystal may be unstable against one.", "Through its 4 Se, each Cu shares a face with 1 V, and corners with 4 Cu (Cu–Se–Cu 92 to 108°) and 9 V. Through its 6 Se, V1 shares edges with 6 V, and corners with 9 Cu. Through their 6 Se, V2 and V3 each share a face with 1 Cu, edges with 6 V, and corners with 6 Cu.", "It has no gap, as the valence and conduction bands overlap, by at least 0.26 eV."]}, "run_times": {"relaxation_and_ground_state": ["The learned potential PET-OMat, first guess at the structure, which DFT may not use (15 atoms): 10 s on 4 vCPUs (AMD EPYC).", "r²SCAN single point, 2 runs (15 atoms, 36 k-points, spin-polarised): 83 s to 2.1 min each on 4 vCPUs (Intel Xeon).", "r²SCAN single point, 48 runs: from 18 s (15 atoms, 144 k-points, light settings) to 4.4 min (30 atoms, 98 k-points, spin-polarised, light settings) on 16 vCPUs, summing to 72 min.", "r²SCAN relaxation, with its SCF unconverged (15 atoms, 72 k-points, spin-polarised, 4 steps): 9.0 min on 16 vCPUs (Intel Xeon).", "r²SCAN relaxation (15 atoms, 72 k-points, spin-polarised, 15 steps): 47 min on 16 vCPUs (Intel Xeon).", "r²SCAN relaxation, 9 runs (spin-polarised): from 61 s (15 atoms, 48 k-points, 6 steps) to 4.0 min (15 atoms, 5×5×5 k-mesh, 10 steps) on 16 vCPUs, summing to 21 min.", "r²SCAN single point with band energies, 3 runs (15 atoms, 384 k-points, spin-polarised): from 2.5 min (bands at 11 k-points) to 3.1 min (bands at 239 k-points) on 16 vCPUs (Intel Xeon), summing to 8.4 min.", "Together these used 42 vCPU-hours."]}}